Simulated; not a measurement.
{"formula": "Ti2MnIr2AuAl2", "space_group": "P-4m2", "property": "orbital make-up of the electronic states", "method": {"name": "r²SCAN, with Löwdin's projections of the states", "program": "our DFT code", "known_error": "In our tests on 61 crystals, our DFT code and VASP agreed within 0.05 eV on a centre and 1 point on a share nine times in ten, but another choice of orbitals often changes a share by 10 to 60% of itself, and typically moves a centre by 0.1 eV, or by 0.3 for an early metal's d and 0.7 for a metal's p."}, "notes": ["Our DFT code projects the states on free atoms' orbitals, made orthogonal by Löwdin's method, and our own script averages over energy, so counts and shares are approximate.", "A shell's centre is the mean energy of the middle 80% of its filled states, over all its element's atoms, and its marks are the means around their 10% and 90% points. Its count includes its share of the bonds, so a formally empty shell has one too.", "Energies are from the Fermi level, and states are counted down to −12 eV, or −17 for Ti 3d and Al 3p. A shell may have gaps between its marks, so its centre is a mean and needn't be a level. Weight in a distant band can pull a mark far out, and the centre too.", "Densities of states are of both spins, and are converged to about 5%, except beside narrow peaks and in dips. Those at the Fermi level are averaged over about 0.1 eV, so beside a steep edge they take in its tail.", "The rest of the states lies in shells that aren't named, such as most elements' outer s, or in no orbital, as between the atoms. Most metals' empty p shells aren't projected on, so their neighbours' counts and shares take in part of that weight.", "These states are calculated without spin–orbit coupling, which would split Au 5d and Ir 5d."], "values": {"filled_shells": {"Ti 3d": {"electrons_per_atom": 2.9, "centre_eV": -2.85, "lower_mark_eV": -6.1, "upper_mark_eV": -0.9}, "Mn 3d": {"electrons_per_atom": 6.1, "centre_eV": -1.54, "lower_mark_eV": -3.7, "upper_mark_eV": -0.8}, "Ir 5d": {"electrons_per_atom": 8.1, "centre_eV": -3.65, "lower_mark_eV": -5.7, "upper_mark_eV": -1.8}, "Au 5d": {"electrons_per_atom": 9.5, "centre_eV": -6.1, "lower_mark_eV": -7.3, "upper_mark_eV": -3.5}, "Al 3p": {"electrons_per_atom": 2.5, "centre_eV": -4.21, "lower_mark_eV": -7.4, "upper_mark_eV": -1.3}}, "states_at_the_fermi_level_per_eV_per_atom": 0.3, "mean_states_per_eV_per_atom_in_ranges_from_the_fermi_level": {"−1.5 to 0 eV": 0.65, "−0.3 to 0 eV": 0.25, "0 to 0.3 eV": 0.32, "0 to 1.5 eV": 0.82}, "shares_at_the_fermi_level_percent": {"Ti 3d": 30, "Ir 5d": 26, "Al 3p": 14, "Mn 3d": 11, "Au 5d": 7, "the rest": 12}, "states_at_the_fermi_level_per_eV_per_atom_of_its_element": {"Ti 3d": 0.36, "Mn 3d": 0.27, "Ir 5d": 0.31, "Au 5d": 0.18, "Al 3p": 0.16}}, "structure": {"cell": {"a": 4.271, "c": 6.255}, "sites": [["Ti", "2g", 0, 0.5, 0.2319], ["Mn", "1a", 0, 0, 0], ["Ir", "1b", 0.5, 0.5, 0], ["Ir", "1d", 0, 0, 0.5], ["Au", "1c", 0.5, 0.5, 0.5], ["Al", "2g", 0, 0.5, 0.7601]], "relaxed_in": "r²SCAN", "starting_structure": "a calculated one from the Open Quantum Materials Database"}, "ground_state": {"method": "r²SCAN", "program": "our DFT code", "energy_above_hull_meV_per_atom": 80, "magnetic_order": "none"}, "notes_on_the_results": {"notes": ["Within 1.5 eV of the Fermi level the density of states, per eV and atom and averaged over about 0.1 eV, is highest (1.36) at +1.00 eV. Within 1.5 eV of the Fermi level it is lowest (0.24) at −0.20 eV."]}, "run_times": {"this_property": ["Our DFT code, r²SCAN single point with density of states (8 atoms, 384 k-points, 2,475-point k-mesh for the density of states): 59 s on 4 vCPUs (AMD EPYC)."]}}